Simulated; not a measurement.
{"material": "Zr₃In on 3C-SiC(001)", "family": "contacts to silicon carbide", "design": {"semiconductor": "3C-SiC", "face": "(001)", "contact": "Zr3In"}, "name": "Zr₃In on 3C-SiC(001)", "semiconductor": "3C-SiC", "semiconductor_face": "(001)", "contact": "Zr3In", "contact_structure": "relaxed from COD 1539279", "contact_space_group": "Pm-3m", "spin": "none, so any magnetic order is left out", "terminating_element": null, "segregated_element": null, "method": "Periodic cells of alternating semiconductor and contact, each with two interfaces and its own orientation of the contact, which takes the strain. The learned potential PET-MAD chose each cell's endings and arrangement. Our DFT code then relaxed all but the semiconductor's middle in r²SCAN (PAW, 480 eV). A barrier joins r²SCAN's Fermi level to the bulk's HSE06 band edges through the electrostatic potential in that middle, with spin–orbit coupling in the valence edge. It and the interface energy are means of the cell's two interfaces. The interface energy is against the bulk semiconductor and the strained contact, whose strain energy is the learned potential's, at the chemical potentials given, which are in the middle of any range that is left free, and against the pure element for any added atoms. That with no reservoir has each cell at the potentials that favour it least, of those that the two crystals allow. A relaxation has settled once its forces are under 0.12 eV/Å and the next step promises under 0.03 eV, or once they are under 0.35 eV/Å and two steps have gained under 0.03 eV.", "check_against_measurements": {"summary": "This method failed its comparison with measurements on such contacts. Against 8 published barriers of cleanly laid or reacted contacts on bare 6H-SiC, it was 0.39 eV off (root mean square), and 0.18 eV too high on average. Seven more, on oxygen-covered 3C-SiC, were 0.71 eV too low. Over all 15, the difference between two contacts was 0.51 eV off, which is worse than the 0.41 eV of predicting none, and had the right sign in only 12 of 23 pairs that differ by 0.2 eV or more. Most compounds, and interface energies, are unchecked. The calculated gaps are 0.11 to 0.14 eV under the measured ones in Hara's thesis (Kyoto University). So these values are this method's, and aren't known to be a real contact's.", "properties": {}}, "notes": ["with one cell, the barrier is that of the arrangement found, and another search could give a different one", "every interface is clean and at 0 K; the search lets the outer 3 to 4 Å of each crystal mix, which for a reactive metal can take up most or all of the contact, as that may be only 11 Å thick", "the search is short and can miss the lowest arrangement, and the barriers have no image lowering or band bending", "the k-mesh is shifted to leave out the zone's centre, so states at a band's very edge aren't sampled; a negative barrier means that the Fermi level lies in the band, and its size is rough", "VASP supplied the band edges' small steps from the k-mesh to the true extrema, and the spin–orbit shift"], "electron_barrier_eV": 0.17, "hole_barrier_eV": 2.05, "hse06_band_gap_eV": 2.22, "interface_energy_J_per_m2": 0.64, "interface_energy_with_no_reservoir_J_per_m2": 1.26, "values_are": "means over the cells", "cells_without_a_result": 0, "barrier_standard_error_eV": 0.27, "barrier_standard_error_is": "from the 0.27 eV by which such a contact's cells usually scatter", "chemical_potentials_against_the_elements_eV": {"Si": -0.36, "C": -0.36, "Zr": -0.2, "In": -0.61}, "cells": [{"contact_face": "(100)", "contact_strains_percent": [-2.5, -2.5], "area_angstrom2": 37.9, "formula": "C46In6Si40Zr22", "electron_barrier_eV": 0.17, "hole_barrier_eV": 2.05, "interface_energy_J_per_m2": 0.64, "k_mesh": [4, 4, 1], "largest_force_eV_per_angstrom": 0.066, "relaxation_settled": true, "thickest_mixed_layer_angstrom": 0.2, "contact_atoms": 28, "contact_atoms_over_3.6_angstrom_from_the_semiconductors": 14, "structure_from_the_learned_potential": {"lattice_angstrom": [[6.157, 0.0, 0.0], [0.0, 6.157, 0.0], [0.009, -0.011, 38.629]], "species": ["Zr", "In", "In", "Zr", "C", "Zr", "Zr", "Zr", "Zr", "C", "C", "C", "C", "Si", "Si", "Si", "Si", "C", "C", "C", "C", "Si", "Si", "Si", "Si", "C", "C", "C", "C", "Si", "Si", "Si", "Si", "C", "C", "C", "C", "Si", "Si", "Si", "Si", "C", "C", "C", "C", "Si", "Si", "Si", "Si", "C", "C", "C", "C", "Si", "Si", "Si", "Si", "C", "C", "C", "C", "Si", "Si", "Si", "Si", "C", "C", "C", "C", "Si", "Si", "Si", "Si", "C", "C", "C", "C", "Si", "Si", "Si", "Si", "C", "C", "C", "C", "Si", "Si", "Si", "Si", "C", "C", "C", "C", "Zr", "Zr", "Zr", "Zr", "C", "Zr", "In", "In", "Zr", "Zr", "Zr", "Zr", "Zr", "In", "In", "Zr", "Zr", "Zr", "Zr", "Zr", "Zr"], "cartesian_positions_angstrom": [[4.611, 3.084, -13.085], [1.534, 3.082, -13.016], [4.617, 6.163, -13.02], [1.54, 6.158, -12.974], [1.538, 6.164, -10.786], [3.131, 1.581, -10.559], [6.111, 1.589, -10.56], [6.105, 4.587, -10.558], [3.124, 4.58, -10.558], [4.616, 0.005, -9.4], [1.538, 3.083, -9.388], [1.538, 6.16, -9.329], [4.616, 3.085, -9.292], [6.092, 6.161, -8.176], [3.143, 6.16, -8.175], [3.075, 3.082, -8.173], [0.003, 3.081, -8.173], [3.076, 4.627, -7.077], [0.001, 1.536, -7.078], [3.076, 1.536, -7.078], [0.001, 4.627, -7.078], [1.539, 4.627, -5.989], [1.539, 1.534, -5.989], [4.618, 4.619, -5.986], [4.618, 1.543, -5.986], [1.539, 0.002, -4.9], [1.539, 3.08, -4.91], [4.617, 0.002, -4.905], [4.617, 3.08, -4.904], [3.079, 3.079, -3.81], [3.079, 0.0, -3.81], [6.157, 3.079, -3.81], [6.157, 0.0, -3.81], [3.079, 4.618, -2.721], [3.079, 1.539, -2.721], [6.157, 4.618, -2.721], [6.157, 1.539, -2.721], [4.618, 1.539, -1.633], [4.618, 4.618, -1.633], [1.539, 1.539, -1.633], [1.539, 4.618, -1.633], [4.618, 3.079, -0.544], [4.618, 0.0, -0.544], [1.539, 3.079, -0.544], [1.539, 0.0, -0.544], [0.0, 0.0, 0.544], [0.0, 3.079, 0.544], [3.079, 0.0, 0.544], [3.079, 3.079, 0.544], [0.0, 1.539, 1.633], [0.0, 4.618, 1.633], [3.079, 1.539, 1.633], [3.079, 4.618, 1.633], [1.539, 4.618, 2.721], [1.539, 1.539, 2.721], [4.618, 4.618, 2.721], [4.618, 1.539, 2.721], [1.539, 0.0, 3.81], [1.539, 3.079, 3.81], [4.618, 0.0, 3.81], [4.618, 3.079, 3.81], [3.08, 3.076, 4.897], [3.079, -0.001, 4.897], [6.157, 3.077, 4.897], [6.157, -0.001, 4.897], [3.079, 4.616, 5.99], [3.08, 1.537, 5.991], [6.156, 4.616, 5.99], [6.156, 1.538, 5.991], [1.54, 4.614, 7.075], [1.54, 1.536, 7.075], [4.618, 1.534, 7.08], [4.618, 4.615, 7.077], [1.54, 6.153, 8.167], [1.54, 3.075, 8.17], [4.619, 3.076, 8.172], [4.618, 6.152, 8.179], [6.158, 3.073, 9.252], [3.08, 3.073, 9.252], [0.009, 6.152, 9.256], [3.071, 6.152, 9.256], [0.006, 1.532, 10.344], [3.073, 1.532, 10.345], [0.006, 4.613, 10.344], [3.073, 4.614, 10.344], [4.619, 4.614, 11.439], [4.619, 1.529, 11.441], [1.54, 1.598, 11.441], [1.54, 4.545, 11.441], [4.616, 3.074, 12.56], [1.538, 6.149, 12.594], [4.618, 6.152, 12.656], [1.538, 3.072, 12.667], [6.12, 1.585, 13.823], [6.115, 4.566, 13.827], [3.115, 4.564, 13.826], [3.119, 1.582, 13.828], [1.54, -0.004, 14.053], [1.542, 6.149, 16.242], [4.619, 6.152, 16.282], [1.537, 3.073, 16.285], [4.614, 3.073, 16.359], [0.005, 1.529, 18.661], [3.076, 4.613, 18.661], [0.004, 4.613, 18.662], [3.075, 1.527, 18.66], [4.621, 6.15, 20.948], [1.542, 3.071, 20.949], [1.542, 6.15, 20.951], [4.619, 3.071, 20.951], [0.009, 1.529, 23.24], [3.079, 4.614, 23.243], [0.006, 4.614, 23.241], [3.078, 1.528, 23.243]]}, "structure_relaxed_in_r2scan": {"lattice_angstrom": [[6.157, 0.0, 0.0], [0.0, 6.157, 0.0], [0.002, -0.006, 38.577]], "species": ["Zr", "In", "In", "Zr", "C", "Zr", "Zr", "Zr", "Zr", "C", "C", "C", "C", "Si", "Si", "Si", "Si", "C", "C", "C", "C", "Si", "Si", "Si", "Si", "C", "C", "C", "C", "Si", "Si", "Si", "Si", "C", "C", "C", "C", "Si", "Si", "Si", "Si", "C", "C", "C", "C", "Si", "Si", "Si", "Si", "C", "C", "C", "C", "Si", "Si", "Si", "Si", "C", "C", "C", "C", "Si", "Si", "Si", "Si", "C", "C", "C", "C", "Si", "Si", "Si", "Si", "C", "C", "C", "C", "Si", "Si", "Si", "Si", "C", "C", "C", "C", "Si", "Si", "Si", "Si", "C", "C", "C", "C", "Zr", "Zr", "Zr", "Zr", "C", "Zr", "In", "In", "Zr", "Zr", "Zr", "Zr", "Zr", "In", "In", "Zr", "Zr", "Zr", "Zr", "Zr", "Zr"], "cartesian_positions_angstrom": [[4.618, 3.08, -13.107], [1.539, 3.08, -13.002], [4.618, 6.158, -13.004], [1.539, 6.158, -13.026], [1.539, 6.158, -10.796], [3.125, 1.589, -10.595], [6.113, 1.594, -10.596], [6.11, 4.57, -10.595], [3.123, 4.565, -10.596], [4.618, 0.001, -9.437], [1.539, 3.079, -9.419], [1.539, 6.158, -9.327], [4.618, 3.08, -9.27], [6.109, 6.158, -8.2], [3.127, 6.158, -8.2], [3.085, 3.079, -8.18], [-0.007, 3.079, -8.18], [3.076, 4.627, -7.083], [0.003, 1.531, -7.082], [3.076, 1.531, -7.083], [0.003, 4.628, -7.083], [1.539, 4.628, -5.992], [1.539, 1.529, -5.992], [4.618, 4.617, -5.991], [4.618, 1.54, -5.991], [1.539, 0.0, -4.895], [1.539, 3.079, -4.91], [4.618, 0.0, -4.902], [4.618, 3.079, -4.903], [3.079, 3.079, -3.81], [3.079, 0.0, -3.81], [6.157, 3.079, -3.81], [6.157, 0.0, -3.81], [3.079, 4.618, -2.721], [3.079, 1.539, -2.721], [6.157, 4.618, -2.721], [6.157, 1.539, -2.721], [4.618, 1.539, -1.633], [4.618, 4.618, -1.633], [1.539, 1.539, -1.633], [1.539, 4.618, -1.633], [4.618, 3.079, -0.544], [4.618, 0.0, -0.544], [1.539, 3.079, -0.544], [1.539, 0.0, -0.544], [0.0, 0.0, 0.544], [0.0, 3.079, 0.544], [3.079, 0.0, 0.544], [3.079, 3.079, 0.544], [0.0, 1.539, 1.633], [0.0, 4.618, 1.633], [3.079, 1.539, 1.633], [3.079, 4.618, 1.633], [1.539, 4.618, 2.721], [1.539, 1.539, 2.721], [4.618, 4.618, 2.721], [4.618, 1.539, 2.721], [1.539, 0.0, 3.81], [1.539, 3.079, 3.81], [4.618, 0.0, 3.81], [4.618, 3.079, 3.81], [3.08, 3.078, 4.902], [3.079, -0.0, 4.901], [6.156, 3.078, 4.902], [6.157, -0.0, 4.901], [3.08, 4.617, 5.994], [3.08, 1.539, 5.995], [6.156, 4.617, 5.994], [6.156, 1.539, 5.995], [1.54, 4.616, 7.082], [1.54, 1.538, 7.083], [4.618, 1.536, 7.088], [4.618, 4.618, 7.087], [1.54, 6.156, 8.169], [1.54, 3.077, 8.177], [4.618, 3.077, 8.179], [4.618, 6.155, 8.187], [6.157, 3.076, 9.266], [3.079, 3.076, 9.266], [0.011, 6.155, 9.268], [3.068, 6.155, 9.268], [0.01, 1.535, 10.359], [3.069, 1.535, 10.359], [0.01, 4.618, 10.358], [3.069, 4.618, 10.359], [4.618, 4.61, 11.456], [4.618, 1.544, 11.456], [1.54, 1.585, 11.476], [1.54, 4.568, 11.476], [4.618, 3.077, 12.546], [1.54, 6.155, 12.604], [4.618, 6.155, 12.695], [1.54, 3.076, 12.714], [6.108, 1.583, 13.872], [6.105, 4.571, 13.872], [3.129, 4.569, 13.872], [3.132, 1.581, 13.872], [1.54, -0.002, 14.073], [1.54, 6.154, 16.304], [4.619, 6.154, 16.282], [1.54, 3.075, 16.283], [4.619, 3.075, 16.386], [0.011, 1.522, 18.667], [3.07, 4.626, 18.667], [0.011, 4.627, 18.667], [3.07, 1.522, 18.667], [4.619, 6.152, 20.931], [1.541, 3.074, 20.929], [1.54, 6.152, 20.93], [4.62, 3.074, 20.93], [0.015, 1.524, 23.192], [3.067, 4.623, 23.192], [0.015, 4.623, 23.192], [3.067, 1.524, 23.192]]}}], "notes_on_the_results": {"notes": ["the search could add or remove atoms at the chemical potentials given, as if from a reservoir, and the interface energy includes what that gained; had the two crystals been their only source, with pure elements left over, the same cells would give 1.26 J/m², or less if those elements reacted in turn"]}, "run_times": ["structure search with the learned potential PET-MAD, 2 runs (114 to 149 atoms): 434 to 560 s each on 16 vCPUs (AMD EPYC).", "r²SCAN relaxation in our DFT code (114 atoms): 51 s on 16 vCPUs (AMD EPYC).", "r²SCAN single point in our DFT code (114 atoms): 148 s on 16 vCPUs (AMD EPYC)."]}